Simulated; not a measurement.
{"formula": "KSi2P3", "space_group": "C2/c", "property": "relaxed structure and ground state", "method": {"name": "revPBE+D3", "program": "dft", "in_general": "The crystal is relaxed with density functional theory in a plane-wave PAW code, using revPBE+D3, with spin. That is revPBE, a GGA functional, with the D3(BJ) correction for dispersion forces. DFT starts from a learned potential's guess (PET-MAD or PET-OMat) where that lies near the starting structure, and from the starting structure too where the guess goes far. A few collinear magnetic orders are tried wherever a moment survives, and the relaxation keeps the starting symmetry unless such an order lowers it. All this is at 0 K, for perfectly ordered crystals, without zero-point energy, spin–orbit coupling or a Hubbard U."}, "structure": {"cell": {"a": 10.006, "b": 10.005, "c": 20.912, "beta": 96.89}, "sites": [["K", "8f", 0.0792, 0.1875, 0.0678], ["K", "8f", 0.1704, 0.4372, 0.4322], ["Si", "4e", 0, 0.0615, 0.25], ["Si", "4e", 0, 0.5632, 0.25], ["Si", "8f", 0.031, 0.1877, 0.8735], ["Si", "8f", 0.219, 0.4378, 0.6264], ["Si", "8f", 0.2491, 0.1877, 0.75], ["P", "8f", 0.0778, 0.3127, 0.5623], ["P", "8f", 0.0986, 0.4276, 0.1835], ["P", "8f", 0.1181, 0.0528, 0.6834], ["P", "8f", 0.132, 0.1971, 0.3165], ["P", "8f", 0.1516, 0.3226, 0.8166], ["P", "8f", 0.1721, 0.0628, 0.9378]], "relaxed_in": "revPBE+D3", "starting_structure": "a measured one from the Crystallography Open Database", "before_relaxation": {"space_group": "C2/c", "cell": {"a": 10.133, "b": 10.138, "c": 21.118, "beta": 96.88}, "sites": [["K", "8f", 0.079, 0.1879, 0.067], ["K", "8f", 0.1706, 0.4373, 0.433], ["Si", "4e", 0, 0.061, 0.25], ["Si", "4e", 0, 0.564, 0.25], ["Si", "8f", 0.031, 0.1875, 0.8736], ["Si", "8f", 0.2192, 0.4375, 0.6266], ["Si", "8f", 0.2484, 0.1877, 0.75], ["P", "8f", 0.0787, 0.3125, 0.5639], ["P", "8f", 0.1013, 0.4301, 0.1847], ["P", "8f", 0.1156, 0.0556, 0.6838], ["P", "8f", 0.134, 0.1953, 0.3153], ["P", "8f", 0.1488, 0.3195, 0.8164], ["P", "8f", 0.1718, 0.0623, 0.9361]]}}, "values": {"volume_Å3_per_atom": 21.65, "density_g_per_cm3": 2.41, "formation_energy_eV_per_atom": -0.369, "band_gap_eV": 1.03, "least_direct_gap_eV": 1.13, "magnetic_order": "none"}, "measured": ["Measured at an unlisted temperature: a = 10.133 Å, b = 10.138 Å, c = 21.118 Å and β = 96.88° (Feng et al., Journal of Solid State Chemistry, 2013; COD 1562574). The relaxed volume is 3.5% smaller. In the measured cell, the relaxed fractional coordinates put every atom within 0.05 Å of its measured place."], "notes_on_the_results": {"notes": ["Relaxed KSi₂P₃: space group C2/c, 48 atoms in the primitive cell, 21.65 Å³ per atom, 2.41 g/cm³", "Neighbours: K1 and K2 have 8 P at 3.23 to 3.54 Å and 2 K at 3.53 to 3.54 Å. Si1, Si2, Si3, Si4 and Si5 have 4 P at 2.21 to 2.25 Å [SiP₄ tetrahedron, angles 104 to 119°]. P1 and P6 have 2 Si at 2.21 Å (106° apart) and 4 K at 3.23 to 3.54 Å. P2, P3, P4 and P5 have 3 Si at 2.24 to 2.25 Å and 2 K at 3.40 Å. The shortest Si–Si distance is 3.52 Å.", "Formation energy: −0.369 eV per atom, from bcc K (space group Im-3m), Si (space group Fd-3m) and black P (space group Cmce; measured enthalpies usually start from red P or else from white P, which lies higher).", "Magnetism: no moments survive from a start with parallel spins.", "Band gap (revPBE+D3): 1.03 eV, indirect, from a point near k = (0.23, 0.25, −0.48) to Γ. At their nearest, the two edges' k-points lie 0.25 Å⁻¹ apart. The least direct gap is 1.13 eV, at Γ. Here k is in the reciprocal axes of the conventional cell."]}, "run_times": {"this_calculation": ["The learned potential PET-MAD, first guess at the structure, which DFT may not use (48 atoms): 13 s on 4 vCPUs (AMD EPYC).", "revPBE+D3 single point, 2 runs (48 atoms): 12 s (48 k-points) and 25 s (15 k-points, spin-polarised) on 16 vCPUs.", "revPBE+D3 relaxation (48 atoms, 15 k-points, 8 steps): 14 s on 16 vCPUs (AMD EPYC).", "revPBE+D3 single point with band energies, 3 runs (48 atoms, 15 k-points): from 19 s (bands at 26 k-points) to 25 s (bands at 35 k-points) on 16 vCPUs (AMD EPYC), summing to 67 s.", "s-dftd3, D3 dispersion energies at several volumes (48 atoms): 1 s on 4 vCPUs (Intel Xeon).", "Together these used 32 vCPU-minutes."]}}